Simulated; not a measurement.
{"formula": "DyVO4", "space_group": "I4_1/amd", "property": "relaxed structure and ground state", "method": {"name": "r²SCAN+D3", "program": "our DFT code", "in_general": "The crystal is relaxed with density functional theory in our DFT code, a plane-wave PAW code, using r²SCAN+D3, with spin. That is r²SCAN, a meta-GGA functional, with the D3(BJ) correction for dispersion forces. DFT starts from a learned potential's guess (PET-MAD or PET-OMat) where that lies near the starting structure, and from the starting structure too where the guess goes far. A few collinear magnetic orders are tried wherever a moment survives, and the relaxation keeps the starting symmetry unless such an order lowers it. All this is at 0 K, for perfectly ordered crystals, without zero-point energy, spin–orbit coupling or a Hubbard U. D3 adds an attraction between pairs of atoms, whose strength goes by their elements and their numbers of neighbours. It is used with Becke–Johnson damping and without its three-body term. D4 has one, but its pair terms differ too, since they depend on charges and have other fitted numbers. In the binding between layers, chains or molecules, that difference outweighed the triples in about half of 38 crystals that we compared. For some elements the pairs' strength can change abruptly with the number of neighbours, which put steps of up to 75 meV per atom in the energies of their measured crystals as we scaled the cells. Such steps turned up with Cr, Mn, Fe, Co, Ni, Ge, Mo, Tc, Ru, Pd, In, Sn, W, Re, Tl and Pb, though seldom with some of them.", "caveats": ["Holding 4f in the core leaves false steps in formation energy. Beyond La's own error against measurement, our sesquioxides in plain r²SCAN are bound too weakly by 0.4 eV for each Pr, 0.25 for Nd and 0.1 for Sm, and too strongly by up to 0.1 for Tb to Er and 0.2 for Tm.", "The steps are smaller in alloys. The energy above competing phases mostly cancels these steps. A frozen 4f shell overstates the lanthanides' contraction. In our r²SCAN tests against measured cells, insulators' volumes were typically 2% too large with Pr or Nd and 1 to 2% too small with Dy to Tm, against 0.5% too large with Y, La or Lu.", "Our PAW files hold the 4f electrons of Dy in the core, as those of a trivalent ion, so its 4f moments and levels are left out unless a method treats that shell by name."]}, "notes": ["Dy is calculated as trivalent, with its 4f electrons held in the core, so their moment and levels are left out. Its PAW file is pslibrary's, regenerated by Quantum ESPRESSO 7.5's atomic code with an added f projector that was set by agreement with VASP.", "Holding 4f in the core leaves false steps in formation energy. Beyond La's own error against measurement, our sesquioxides in plain r²SCAN are bound too weakly by 0.4 eV for each Pr, 0.25 for Nd and 0.1 for Sm, and too strongly by up to 0.1 for Tb to Er and 0.2 for Tm. Gd's and Lu's, with 4f in the valence, are 0.15 and 0.2 too weak on that scale. The steps are smaller in alloys. The energy above competing phases mostly cancels these steps. A frozen 4f shell overstates the lanthanides' contraction. In our r²SCAN tests against measured cells, insulators' volumes were typically 2% too large with Pr or Nd and 1 to 2% too small with Dy to Tm, against 0.5% too large with Y, La or Lu."], "structure": {"origin_choice": 2, "cell": {"a": 7.099, "c": 6.257}, "sites": [["Dy", "4a", 0, 0.75, 0.125], ["V", "4b", 0, 0.25, 0.375], ["O", "16h", 0, 0.0656, 0.2006]], "relaxed_in": "r²SCAN+D3", "starting_structure": "a measured one from the Crystallography Open Database", "before_relaxation": {"space_group": "I4_1/amd", "origin_choice": 2, "cell": {"a": 7.143, "c": 6.313}, "sites": [["Dy", "4a", 0, 0.75, 0.125], ["V", "4b", 0, 0.25, 0.375], ["O", "16h", 0, 0.065, 0.199]]}}, "values": {"volume_Å3_per_atom": 13.14, "density_g_per_cm3": 5.84, "formation_energy_eV_per_atom": -3.323, "band_gap_eV": 3.35, "least_direct_gap_eV": 3.35, "magnetic_order_without_4f_moments": "none"}, "measured": ["Measured at an unlisted temperature: a = 7.143 Å and c = 6.313 Å (Fuess and Kallel, Journal of Solid State Chemistry 5, 11, 1972; COD 1526060). The relaxed volume is 2.1% smaller. In the measured cell, the relaxed fractional coordinates put every atom within 0.02 Å of its measured place."], "notes_on_the_results": {"notes": ["Relaxed DyVO₄: space group I4_1/amd, 12 atoms in the primitive cell, 13.14 Å³ per atom, 5.84 g/cm³", "Neighbours: Dy has 8 O (4 at 2.29 and 4 at 2.42 Å) [distorted DyO₈ triangular dodecahedron]. V has 4 O at 1.70 Å [VO₄ tetrahedron, angles 100 to 114°]. O has 1 V at 1.70 Å and 2 Dy at 2.29 and 2.42 Å. The shortest Dy–V distance is 3.13 Å, Dy–Dy 3.88 Å and V–V 3.88 Å.", "Formation energy: −3.323 eV per atom, from hcp Dy (space group P6_3/mmc, with weak ferromagnetic 5d moments in r²SCAN+D3), bcc V (space group Im-3m) and O₂ molecules.", "Magnetism: no moments survive from a start with parallel spins. Dy's 4f moment is left out, since its 4f electrons are held in the core.", "Band gap (r²SCAN+D3): 3.35 eV, direct, at Γ."]}, "run_times": {"this_calculation": ["Our DFT code, r²SCAN+D3 single point, 2 runs (12 atoms): 10 s (256 k-points) and 16 s (4×4×4 k-mesh, spin-polarised) on 4 vCPUs (Intel Xeon).", "Our DFT code, r²SCAN+D3 relaxation (12 atoms, 4×4×4 k-mesh, 6 steps): 13 s on 4 vCPUs (AMD EPYC).", "Our DFT code, r²SCAN+D3 single point with band energies, 3 runs (12 atoms, 4×4×4 k-mesh): from 5 s (bands at 9 k-points) to 9 s (bands at 60 k-points) on 4 vCPUs (Intel Xeon), summing to 20 s.", "s-dftd3, D3 dispersion energies at several volumes (12 atoms): 1 s on 4 vCPUs (Intel Xeon).", "Together these used 4.0 vCPU-minutes."]}}